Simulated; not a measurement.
{"formula": "Ca2Co(CN)2", "space_group": "Ibam", "property": "electric field gradients and quadrupole couplings", "method": {"name": "r²SCAN", "program": "dft", "known_error": "In our tests on 74 crystals, none a known magnet or with a U, 83 quadrupole couplings lay typically 10% from the measured ones, but small ones can be far off, and in four salts with nearly degenerate d orbitals Fe's Mössbauer splittings were mostly 1.6 to 3 times too large."}, "notes": ["The gradients are for atoms at rest. Vzz is the tensor's principal value of largest size. A coupling is the size of eQVzz/h, for the isotope's tabulated quadrupole moment Q (Stone, IAEA, INDC(NDS)-0833, 2021).", "The remaining notes are on the crystal's structure and ground state.", "Without a U, r²SCAN can turn an insulating salt or complex with moments into a metal.", "r²SCAN puts the magnetic metals Cr, Fe and Co too low in energy beside many of their compounds, so this crystal's energy above the hull may be too high."], "caution": "Some of these results are doubtful; see the notes after them.", "structure": {"cell": {"a": 7.292, "b": 9.79, "c": 4.904}, "sites": [["Ca", "8j", 0.1594, 0.3512, 0], ["Co", "4a", 0, 0, 0.25], ["C", "8j", 0.1701, 0.0761, 0], ["N", "8j", 0.1655, 0.6245, 0]], "relaxed_in": "r²SCAN", "starting_structure": "a calculated one, made by putting other elements into a structure from the Materials Project or the Crystallography Open Database and relaxing it with the learned potential PET-OMat"}, "values": {"sites": {"Ca": {"Vzz_1e21_V_per_m2": 2.09, "asymmetry": 0.09, "isotope": "43Ca", "quadrupole_coupling_size_MHz": 2.06, "highest_NQR_line_MHz": 0.441}, "Co": {"Vzz_1e21_V_per_m2": -6.53, "asymmetry": 0.01, "Vzz_axis": "along a", "isotope": "59Co", "quadrupole_coupling_size_MHz": 66.3, "highest_NQR_line_MHz": 14.2}, "C": {"Vzz_1e21_V_per_m2": -3.56, "asymmetry": 0.74}, "N": {"Vzz_1e21_V_per_m2": 2.27, "asymmetry": 0.3, "isotope": "14N", "quadrupole_coupling_size_MHz": 1.12, "highest_NQR_line_MHz": 0.925}}}, "ground_state": {"method": "r²SCAN", "program": "dft", "energy_above_hull_meV_per_atom": 9, "magnetic_order": "ferromagnetic", "kind_of_order_is_decided_in_this_method": false}, "notes_on_the_results": {"notes": ["By Löwdin's projections, Co's d orbitals hold 7.78 electrons, and dxy + dx²−y² − (dxz + dyz)/2 − dz² is +0.04, with z along the axis of Vzz. These counts move charge from anions to cations, so they compare only between sites with like neighbours, and to about 0.03 electron. A positive imbalance makes Vzz more positive, but uneven p orbitals, which aren't counted, often outweigh it.", "At Ca, C and N, a coarser mesh of k-points may change the gradient by up to a quarter, or by 0.04 × 10²¹ V/m² where it is small.", "The gradients are those of the magnetic state, whose order, uneven filling of the orbitals or slight distortion can give a site a gradient or an asymmetry that the structure's symmetry forbids. Where it makes a site's atoms differ, the largest is given. Vzz runs from −6.53 to −3.66 at Co. An NQR line leaves out the hyperfine field of that order, which would split it.", "The remaining notes are on the crystal's structure and ground state.", "The magnetic order is undecided, since the lowest states are too close to rank with confidence. DFT often gives a metal weak moments that the real one lacks, so this one's may not be real."]}, "run_times": {"this_property": ["r²SCAN single point with electric field gradients, 2 runs (14 atoms, spin-polarised): 67 s (576 k-points) and 1.9 min (1,215 k-points) on 16 vCPUs (AMD EPYC).", "r²SCAN single point (14 atoms, 576 k-points, spin-polarised): 76 s on 16 vCPUs (AMD EPYC).", "Together these used 69 vCPU-minutes."]}}